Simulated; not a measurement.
{"formula": "CaY2Ag2Al7", "space_group": "R-3m", "property": "orbital make-up of the electronic states", "method": {"name": "r²SCAN, with Löwdin's projections of the states", "program": "our DFT code", "known_error": "In our tests on 61 crystals, our DFT code and VASP agreed within 0.05 eV on a centre and 1 point on a share nine times in ten, but another choice of orbitals often changes a share by 10 to 60% of itself, and typically moves a centre by 0.1 eV, or by 0.3 for an early metal's d and 0.7 for a metal's p."}, "notes": ["Our DFT code projects the states on free atoms' orbitals, made orthogonal by Löwdin's method, and our own script averages over energy, so counts and shares are approximate.", "A shell's centre is the mean energy of the middle 80% of its filled states, over all its element's atoms, and its marks are the means around their 10% and 90% points. Its count includes its share of the bonds, so a formally empty shell has one too.", "Energies are from the Fermi level, and states are counted down to −12 eV, or −17 for Y 4d and Al 3p. A shell may have gaps between its marks, so its centre is a mean and needn't be a level. Weight in a distant band can pull a mark far out, and the centre too.", "Densities of states are of both spins, and are converged to about 5%, except beside narrow peaks and in dips. Those at the Fermi level are averaged over about 0.1 eV, so beside a steep edge they take in its tail.", "The rest of the states lies in shells that aren't named, such as most elements' outer s, or in no orbital, as between the atoms. Most metals' empty p shells aren't projected on, so their neighbours' counts and shares take in part of that weight.", "The empty d shell of Ca is projected on for the shares, and not for the counts.", "The d shells of Ca and Y are wide enough to take in part of the neighbours' states, so their weight in the filled states and at the Fermi level can be too high."], "structure": {"cell": {"a": 5.566, "c": 26.355}, "sites": [["Ca", "3a", 0, 0, 0], ["Y", "6c", 0, 0, 0.1429], ["Ag", "6c", 0, 0, 0.3356], ["Al", "3b", 0, 0, 0.5], ["Al", "18h", 0.1628, 0.8372, 0.2498]], "relaxed_in": "r²SCAN", "starting_structure": "a calculated one from the Open Quantum Materials Database"}, "values": {"filled_shells": {"Y 4d": {"electrons_per_atom": 2.2, "centre_eV": -1.83, "lower_mark_eV": -5.4, "upper_mark_eV": -0.2}, "Ag 4d": {"electrons_per_atom": 9.8, "centre_eV": -5.72, "lower_mark_eV": -6.6, "upper_mark_eV": -4.6}, "Al 3p": {"electrons_per_atom": 2.4, "centre_eV": -3.13, "lower_mark_eV": -7.2, "upper_mark_eV": -0.7}}, "states_at_the_fermi_level_per_eV_per_atom": 0.39, "mean_states_per_eV_per_atom_in_ranges_from_the_fermi_level": {"−1.5 to 0 eV": 0.45, "−0.3 to 0 eV": 0.42, "0 to 0.3 eV": 0.32, "0 to 1.5 eV": 0.31}, "shares_at_the_fermi_level_percent": {"Y 4d": 39, "Al 3p": 38, "Ca 3d": 8, "Ag 4d": 2, "the rest": 14}, "states_at_the_fermi_level_per_eV_per_atom_of_its_element": {"Ca 3d": 0.35, "Y 4d": 0.9, "Ag 4d": 0.041, "Al 3p": 0.25}}, "ground_state": {"method": "r²SCAN", "program": "our DFT code", "energy_above_hull_meV_per_atom": 0, "magnetic_order": "none"}, "notes_on_the_results": {"notes": ["Within 1.5 eV of the Fermi level the density of states, per eV and atom and averaged over about 0.1 eV, is highest (0.51) at −0.90 eV. It stays above half of that from −2.83 to +0.28 eV, which reaches beyond those 1.5 eV. Within 1.5 eV of the Fermi level it is lowest (0.23) at +0.40 eV."]}, "run_times": {"this_property": ["Our DFT code, r²SCAN single point with density of states, 2 runs (12 atoms, 8×8×8 k-mesh, 14×14×14 k-mesh for the density of states): 26 s each on 16 vCPUs (AMD EPYC).", "Of these, the runs added for the analysis of the shells (methods run: r²SCAN) used 6.9 vCPU-minutes.", "Of these, the runs added for the analysis of the Fermi level (methods run: r²SCAN) used 6.9 vCPU-minutes.", "A calculation may also rest on runs that weren't added for it."]}}